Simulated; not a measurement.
{"series": "Guests in place of Mo at 0.0 and 4.0 Å in Mo(321)", "what_changes": "the guest", "about": "These values are gathered from the members' own records, and the series may have further members that aren't given here. A pair of members is compared in the methods that have both. The methods disagree on it if two put it in opposite orders, each by more than any stated margin, and it's otherwise too close to tell if one is within that margin. Signs are counted likewise. A percentage is null where the mean size is within the margin. Agreement between methods doesn't show that they're right.", "quantities": [{"quantity": "the formation energy at the inner site, in eV", "methods_and_checks": ["Plane-wave PAW DFT in VASP 6.6.1, with its usual datasets at 450 eV. rev-vdW-DF2 made the structures, from the proposals of the learned potential PET-MAD. RPBE, BEEF-vdW and r²SCAN+rVV10 are single points on those, with all lengths scaled to each one's own lattice. The face is an ideal one, in a small cell with no other defect, and energies are electronic unless they say otherwise. The outer site is that element's outermost, and the inner one the deepest that was calculated on the same sublattice, each with its depth under the face's outermost atoms. B, C, N, O, P, S, the halogens, Ga, As, In and Sb are counted from their hydrides less H2, H from H2, Mn from its free atom, and the rest from their solids. Our check against measurements, mostly quoted ones, had only lone atoms in pure metals, with no halogen and only two on a lattice site. It added the interstitials' zero-point energies. For the deepest H's energy against the enthalpy of solution in the bulk, in 14 cases (H), rev-vdW-DF2 was off by a mean 0.11 eV (24% of their mean size), and by 21% in the changes between them, which met our mark. The first figure is 42% in RPBE, 52% in BEEF-vdW and 23% in r²SCAN+rVV10. For the face's state against the deepest, beside the enthalpy of segregation, in 15 cases (C, S, Si and H), rev-vdW-DF2 was off by a mean 0.29 eV (23% of their mean size), and by 56% in the changes between them, which missed our mark. The first figure is 25% in RPBE, 25% in BEEF-vdW and 30% in r²SCAN+rVV10. Those on a lattice site were off by 0.70 eV (50%) and 0.75 eV (79%), against measurements that we had marked beforehand as weak."], "members": [{"member": "H", "note": "At 0.0 Å the guest lies 2.4 Å off the site, at the side of the vacancy, whose own cost these energies include. At 4.0 Å the guest lies 1.3 Å off the site, at the side of the vacancy, whose own cost these energies include. The state at 0.7 Å isn't the lowest that was found. A structure with the guest over 2.4 Å from the site lies 0.13 eV lower, in rev-vdW-DF2 on the structures' mesh, and such structures weren't sought for themselves. The state at 2.3 Å isn't the lowest that was found. A structure with one of the film's atoms moved by over 1.5 Å lies 2.91 eV lower, in rev-vdW-DF2 on the structures' mesh, and such structures weren't sought for themselves.", "rev-vdW-DF2": 2.51, "RPBE": 2.53, "BEEF-vdW": 2.72, "r²SCAN+rVV10": 2.7}, {"member": "B"}, {"member": "C", "note": "At 0.0 Å the guest lies 1.0 Å off the site, beside or over the vacancy, rather than in it. At 4.0 Å the guest lies 1.4 Å off the site, beside or over the vacancy, rather than in it. The state at 0.7 Å isn't the lowest that was found. A structure with one of the film's atoms moved by over 1.5 Å lies 0.52 eV lower, in rev-vdW-DF2 on the structures' mesh, and such structures weren't sought for themselves. The state at 2.3 Å has one of the film's atoms 1.4 Å off its site, so its energy includes that rearrangement.", "rev-vdW-DF2": 3.65, "RPBE": 4.0, "BEEF-vdW": 3.89, "r²SCAN+rVV10": 4.14}, {"member": "N", "note": "At 0.0 Å the guest lies 1.4 Å off the site, beside or over the vacancy, rather than in it. At 4.0 Å the guest lies 1.5 Å off the site, beside or over the vacancy, rather than in it. The state at 0.0 Å isn't the lowest that was found. A structure with the guest over 2.4 Å from the site lies 0.27 eV lower, in rev-vdW-DF2 on the structures' mesh, and such structures weren't sought for themselves. The state at 0.7 Å isn't the lowest that was found. A structure with the guest over 2.4 Å from the site lies 0.10 eV lower, in rev-vdW-DF2 on the structures' mesh, and such structures weren't sought for themselves. The state at 2.3 Å has one of the film's atoms 1.5 Å off its site, so its energy includes that rearrangement.", "rev-vdW-DF2": 2.21, "RPBE": 2.72, "BEEF-vdW": 2.59, "r²SCAN+rVV10": 2.6}, {"member": "F", "note": "At 0.0 Å the guest lies 1.9 Å off the site, beside or over the vacancy, rather than in it. At 4.0 Å the guest lies 1.0 Å off the site, beside or over the vacancy, rather than in it. The state at 0.0 Å isn't the lowest that was found. A structure with the guest over 2.4 Å from the site lies 0.09 eV lower, in rev-vdW-DF2 on the structures' mesh, and such structures weren't sought for themselves. The state at 0.7 Å isn't the lowest that was found. A structure with the guest over 2.4 Å from the site lies 0.69 eV lower, in rev-vdW-DF2 on the structures' mesh, and such structures weren't sought for themselves.", "rev-vdW-DF2": 3.66, "RPBE": 4.05, "BEEF-vdW": 3.82, "r²SCAN+rVV10": 3.76}, {"member": "Mg", "RPBE": 0.8}, {"member": "Al", "RPBE": -0.5}, {"member": "Si", "r²SCAN+rVV10": -0.4}, {"member": "P", "RPBE": 0.4, "BEEF-vdW": 0.06, "r²SCAN+rVV10": 0.09}, {"member": "S", "rev-vdW-DF2": 1.11, "RPBE": 1.84, "BEEF-vdW": 1.49, "r²SCAN+rVV10": 1.54}, {"member": "Cl", "note": "At 0.0 Å the guest lies 2.0 Å off the site, beside or over the vacancy, rather than in it. The state at 0.7 Å may be a magnet, as its test with spin gave no usable energy. The state at 0.7 Å isn't the lowest that was found. A structure with the guest over 2.4 Å from the site lies 0.03 eV lower, in rev-vdW-DF2 on the structures' mesh, and such structures weren't sought for themselves.", "rev-vdW-DF2": 3.61, "RPBE": 4.36, "BEEF-vdW": 4.04, "r²SCAN+rVV10": 4.09}, {"member": "Sc", "RPBE": -0.02, "r²SCAN+rVV10": -0.07}, {"member": "Ti"}, {"member": "Mn", "note": "The state at 4.0 Å has a moment in r²SCAN+rVV10 that differs from rev-vdW-DF2's by over 0.8 μB, so that method's structure may differ too.", "rev-vdW-DF2": -3.39, "RPBE": -2.79, "BEEF-vdW": -2.87, "r²SCAN+rVV10": -3.02}, {"member": "Ni", "RPBE": 0.8}, {"member": "Cu", "note": "The state at 0.0 Å may be a magnet, as its test with spin gave no usable energy.", "rev-vdW-DF2": 1.07, "RPBE": 1.07, "BEEF-vdW": 1.09, "r²SCAN+rVV10": 1.18}, {"member": "Zn"}, {"member": "Ga", "rev-vdW-DF2": -1.52, "RPBE": -1.16, "BEEF-vdW": -1.38, "r²SCAN+rVV10": -1.67}, {"member": "Ge", "r²SCAN+rVV10": 0.07}, {"member": "As"}, {"member": "Br", "note": "At 0.0 Å the guest lies 2.0 Å off the site, beside or over the vacancy, rather than in it.", "rev-vdW-DF2": 3.47, "RPBE": 4.24, "BEEF-vdW": 3.89, "r²SCAN+rVV10": 4.01}, {"member": "Zr", "note": "The state at 2.3 Å may be a magnet, as its test with spin gave no usable energy."}, {"member": "Nb"}, {"member": "Ru", "BEEF-vdW": 0.5}, {"member": "Rh"}, {"member": "Pd"}, {"member": "Ag", "rev-vdW-DF2": 1.82, "RPBE": 1.92, "BEEF-vdW": 1.98, "r²SCAN+rVV10": 1.98}, {"member": "In", "note": "The state at 0.7 Å may be a magnet, as its test with spin gave no usable energy.", "rev-vdW-DF2": -1.07, "BEEF-vdW": -0.92, "r²SCAN+rVV10": -1.16}, {"member": "Sn", "note": "The state at 0.7 Å may be a magnet, as its test with spin gave no usable energy."}, {"member": "Sb", "RPBE": -0.08, "BEEF-vdW": -0.5}, {"member": "Hf"}, {"member": "Ta", "rev-vdW-DF2": -0.5, "BEEF-vdW": -0.5}, {"member": "W", "rev-vdW-DF2": 0.01, "RPBE": 0.01, "BEEF-vdW": 0.01, "r²SCAN+rVV10": 0.02}, {"member": "Ir"}, {"member": "Pt", "RPBE": 0.3, "r²SCAN+rVV10": 0.3}]}, {"quantity": "the energy at the outer site over that at the inner, in eV", "methods_and_checks": ["Plane-wave PAW DFT in VASP 6.6.1, with its usual datasets at 450 eV. rev-vdW-DF2 made the structures, from the proposals of the learned potential PET-MAD. RPBE, BEEF-vdW and r²SCAN+rVV10 are single points on those, with all lengths scaled to each one's own lattice. The face is an ideal one, in a small cell with no other defect, and energies are electronic unless they say otherwise. The outer site is that element's outermost, and the inner one the deepest that was calculated on the same sublattice, each with its depth under the face's outermost atoms. B, C, N, O, P, S, the halogens, Ga, As, In and Sb are counted from their hydrides less H2, H from H2, Mn from its free atom, and the rest from their solids. Our check against measurements, mostly quoted ones, had only lone atoms in pure metals, with no halogen and only two on a lattice site. It added the interstitials' zero-point energies. For the deepest H's energy against the enthalpy of solution in the bulk, in 14 cases (H), rev-vdW-DF2 was off by a mean 0.11 eV (24% of their mean size), and by 21% in the changes between them, which met our mark. The first figure is 42% in RPBE, 52% in BEEF-vdW and 23% in r²SCAN+rVV10. For the face's state against the deepest, beside the enthalpy of segregation, in 15 cases (C, S, Si and H), rev-vdW-DF2 was off by a mean 0.29 eV (23% of their mean size), and by 56% in the changes between them, which missed our mark. The first figure is 25% in RPBE, 25% in BEEF-vdW and 30% in r²SCAN+rVV10. Those on a lattice site were off by 0.70 eV (50%) and 0.75 eV (79%), against measurements that we had marked beforehand as weak."], "members": [{"member": "H", "note": "At 0.0 Å the guest lies 2.4 Å off the site, at the side of the vacancy, whose own cost these energies include. At 4.0 Å the guest lies 1.3 Å off the site, at the side of the vacancy, whose own cost these energies include. The state at 0.7 Å isn't the lowest that was found. A structure with the guest over 2.4 Å from the site lies 0.13 eV lower, in rev-vdW-DF2 on the structures' mesh, and such structures weren't sought for themselves. The state at 2.3 Å isn't the lowest that was found. A structure with one of the film's atoms moved by over 1.5 Å lies 2.91 eV lower, in rev-vdW-DF2 on the structures' mesh, and such structures weren't sought for themselves.", "rev-vdW-DF2": -2.81, "RPBE": -2.76, "BEEF-vdW": -2.95, "r²SCAN+rVV10": -3.09}, {"member": "B", "rev-vdW-DF2": -2.44, "RPBE": -2.46, "BEEF-vdW": -2.52, "r²SCAN+rVV10": -2.77}, {"member": "C", "note": "At 0.0 Å the guest lies 1.0 Å off the site, beside or over the vacancy, rather than in it. At 4.0 Å the guest lies 1.4 Å off the site, beside or over the vacancy, rather than in it. The state at 0.7 Å isn't the lowest that was found. A structure with one of the film's atoms moved by over 1.5 Å lies 0.52 eV lower, in rev-vdW-DF2 on the structures' mesh, and such structures weren't sought for themselves. The state at 2.3 Å has one of the film's atoms 1.4 Å off its site, so its energy includes that rearrangement.", "rev-vdW-DF2": -2.81, "RPBE": -2.78, "BEEF-vdW": -2.93, "r²SCAN+rVV10": -3.16}, {"member": "N", "note": "At 0.0 Å the guest lies 1.4 Å off the site, beside or over the vacancy, rather than in it. At 4.0 Å the guest lies 1.5 Å off the site, beside or over the vacancy, rather than in it. The state at 0.0 Å isn't the lowest that was found. A structure with the guest over 2.4 Å from the site lies 0.27 eV lower, in rev-vdW-DF2 on the structures' mesh, and such structures weren't sought for themselves. The state at 0.7 Å isn't the lowest that was found. A structure with the guest over 2.4 Å from the site lies 0.10 eV lower, in rev-vdW-DF2 on the structures' mesh, and such structures weren't sought for themselves. The state at 2.3 Å has one of the film's atoms 1.5 Å off its site, so its energy includes that rearrangement.", "rev-vdW-DF2": -2.67, "RPBE": -2.75, "BEEF-vdW": -2.87, "r²SCAN+rVV10": -2.97}, {"member": "F", "note": "At 0.0 Å the guest lies 1.9 Å off the site, beside or over the vacancy, rather than in it. At 4.0 Å the guest lies 1.0 Å off the site, beside or over the vacancy, rather than in it. The state at 0.0 Å isn't the lowest that was found. A structure with the guest over 2.4 Å from the site lies 0.09 eV lower, in rev-vdW-DF2 on the structures' mesh, and such structures weren't sought for themselves. The state at 0.7 Å isn't the lowest that was found. A structure with the guest over 2.4 Å from the site lies 0.69 eV lower, in rev-vdW-DF2 on the structures' mesh, and such structures weren't sought for themselves.", "rev-vdW-DF2": -4.96, "RPBE": -5.1, "BEEF-vdW": -5.12, "r²SCAN+rVV10": -5.21}, {"member": "Mg", "rev-vdW-DF2": -1.64, "RPBE": -1.45, "BEEF-vdW": -1.52, "r²SCAN+rVV10": -1.68}, {"member": "Al", "rev-vdW-DF2": -1.0, "r²SCAN+rVV10": -1.02}, {"member": "Si", "rev-vdW-DF2": -1.51, "RPBE": -1.48, "BEEF-vdW": -1.47, "r²SCAN+rVV10": -1.68}, {"member": "P", "rev-vdW-DF2": -2.66, "RPBE": -2.73, "BEEF-vdW": -2.72, "r²SCAN+rVV10": -3.04}, {"member": "S", "rev-vdW-DF2": -3.78, "RPBE": -3.85, "BEEF-vdW": -3.9, "r²SCAN+rVV10": -4.29}, {"member": "Cl", "note": "At 0.0 Å the guest lies 2.0 Å off the site, beside or over the vacancy, rather than in it. The state at 0.7 Å may be a magnet, as its test with spin gave no usable energy. The state at 0.7 Å isn't the lowest that was found. A structure with the guest over 2.4 Å from the site lies 0.03 eV lower, in rev-vdW-DF2 on the structures' mesh, and such structures weren't sought for themselves.", "rev-vdW-DF2": -5.57, "RPBE": -5.88, "BEEF-vdW": -5.88, "r²SCAN+rVV10": -6.23}, {"member": "Sc", "rev-vdW-DF2": -1.18, "RPBE": -1.11, "BEEF-vdW": -1.11, "r²SCAN+rVV10": -1.28}, {"member": "Ti", "rev-vdW-DF2": -0.07, "RPBE": -0.01, "BEEF-vdW": -0.03, "r²SCAN+rVV10": -0.05}, {"member": "Mn", "note": "The state at 4.0 Å has a moment in r²SCAN+rVV10 that differs from rev-vdW-DF2's by over 0.8 μB, so that method's structure may differ too.", "RPBE": -0.64, "BEEF-vdW": -0.68, "r²SCAN+rVV10": -0.86}, {"member": "Ni", "rev-vdW-DF2": -1.24, "RPBE": -1.23, "BEEF-vdW": -1.28, "r²SCAN+rVV10": -1.31}, {"member": "Cu", "note": "The state at 0.0 Å may be a magnet, as its test with spin gave no usable energy.", "rev-vdW-DF2": -1.34, "RPBE": -1.33, "BEEF-vdW": -1.4, "r²SCAN+rVV10": -1.38}, {"member": "Zn", "rev-vdW-DF2": -1.44, "RPBE": -1.39, "BEEF-vdW": -1.46, "r²SCAN+rVV10": -1.43}, {"member": "Ga", "rev-vdW-DF2": -1.57, "RPBE": -1.51, "BEEF-vdW": -1.56, "r²SCAN+rVV10": -1.59}, {"member": "Ge", "rev-vdW-DF2": -2.07, "RPBE": -2.03, "BEEF-vdW": -2.06, "r²SCAN+rVV10": -2.19}, {"member": "As", "rev-vdW-DF2": -2.92, "RPBE": -2.96, "BEEF-vdW": -2.94, "r²SCAN+rVV10": -3.25}, {"member": "Br", "note": "At 0.0 Å the guest lies 2.0 Å off the site, beside or over the vacancy, rather than in it.", "rev-vdW-DF2": -5.73, "RPBE": -6.02, "BEEF-vdW": -6.01, "r²SCAN+rVV10": -6.44}, {"member": "Zr", "note": "The state at 2.3 Å may be a magnet, as its test with spin gave no usable energy.", "RPBE": -0.83}, {"member": "Nb", "rev-vdW-DF2": -0.08, "RPBE": -0.04, "BEEF-vdW": -0.03, "r²SCAN+rVV10": -0.1}, {"member": "Ru", "rev-vdW-DF2": -0.73, "BEEF-vdW": -0.8}, {"member": "Rh", "rev-vdW-DF2": -1.16, "RPBE": -1.22, "BEEF-vdW": -1.25, "r²SCAN+rVV10": -1.25}, {"member": "Pd", "rev-vdW-DF2": -1.57, "RPBE": -1.67, "BEEF-vdW": -1.72, "r²SCAN+rVV10": -1.67}, {"member": "Ag", "rev-vdW-DF2": -2.04, "RPBE": -2.15, "BEEF-vdW": -2.22, "r²SCAN+rVV10": -2.11}, {"member": "In", "note": "The state at 0.7 Å may be a magnet, as its test with spin gave no usable energy.", "rev-vdW-DF2": -2.41, "RPBE": -2.37, "BEEF-vdW": -2.4, "r²SCAN+rVV10": -2.41}, {"member": "Sn", "note": "The state at 0.7 Å may be a magnet, as its test with spin gave no usable energy.", "rev-vdW-DF2": -2.69, "RPBE": -2.62, "BEEF-vdW": -2.63, "r²SCAN+rVV10": -2.75}, {"member": "Sb", "rev-vdW-DF2": -3.32, "RPBE": -3.28, "BEEF-vdW": -3.23, "r²SCAN+rVV10": -3.51}, {"member": "Hf", "BEEF-vdW": -0.44}, {"member": "Ta"}, {"member": "W", "rev-vdW-DF2": 0.31, "RPBE": 0.33}, {"member": "Ir", "rev-vdW-DF2": -0.92, "RPBE": -1.01, "BEEF-vdW": -1.01, "r²SCAN+rVV10": -1.01}, {"member": "Pt", "rev-vdW-DF2": -1.43, "RPBE": -1.53, "BEEF-vdW": -1.55, "r²SCAN+rVV10": -1.54}]}]}